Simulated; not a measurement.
{"formula": "Y2Ru5GeSi2", "space_group": "P4/mbm", "property": "optical response and colour of a metal", "method": {"name": "r²SCAN", "program": "dft", "known_error": "In our tests on 21 metals, its reflectance near 633 nm missed the measured one by 4 percentage points in the median, but by 19 to 28 in copper, TiN and AuAl₂, and in an earlier test by 38 in VN."}, "notes": ["The spectrum is that of independent particles, without local fields or spin–orbit coupling. The free electrons' damping isn't calculated, but taken as 0.1 eV. The transitions between bands are smeared by 0.1 eV, and their lifetimes, which would smooth peaks and dips, are left out.", "A reflectance is a flat surface's at normal incidence, and the colour is that of its mirror reflection in daylight. They and ε are means over polarisations. The film is free-standing and has that mean ε, and the sunlight is AM1.5G. The sphere is far smaller than the wavelength, and a value for a range is a mean over photon energy.", "The lowest plasmon is taken as the first energy at which ε₁ rises through zero with an ε₂ under 2, or under 5 if that zero is sharp. The strongest peak of energy loss can lie far higher. Over 8 eV ε₁ often grazes zero, so the plasmon can be many eV wide, and another zero could have counted. Its energy hasn't been tested against measurement."], "structure": {"cell": {"a": 9.931, "c": 3.181}, "sites": [["Y", "4g", 0.1732, 0.6732, 0], ["Ru", "2c", 0, 0.5, 0.5], ["Ru", "8j", 0.0667, 0.2053, 0.5], ["Ge", "2a", 0, 0, 0], ["Si", "4g", 0.3727, 0.8727, 0]], "relaxed_in": "r²SCAN", "starting_structure": "a calculated one from the Alexandria database"}, "values": {"unscreened_plasma_energy_of_free_electrons_eV": 3.25, "least_unscreened_plasma_energy_over_polarisations_eV": 2.45, "polarisation_of_plasmon_and_onset": "along c", "lowest_plasmon_eV": 19.76, "interband_onset_eV": null, "reflectance_percent": {"450 nm": 46, "550 nm": 44, "633 nm": 45, "650 nm": 45}, "permittivity_at_633_nm": {"ε1": 9.6, "ε2": 16}, "interband_ε2": {"0.5 eV": 34, "0.75 eV": 14, "1 eV": 8.0, "1.25 eV": 12, "1.5 eV": 17, "2 eV": 16, "3 eV": 18, "5 eV": 12}, "colour_CIELAB": {"L*": 73, "a*": 0, "b*": -2, "C*": 2}, "sunlight_absorbed_by_an_opaque_piece_percent": 53, "daylight_through_a_10_nm_film_percent": 28, "width_of_hyperbolic_range_eV": 0.0, "absorption_of_a_small_sphere_in_water_um2_per_um3": {"400 to 700 nm": 9.8, "700 to 1350 nm": 5.6}, "mean_interband_ε2_from_800_to_2500_nm": 14}, "ground_state": {"method": "r²SCAN", "program": "dft", "energy_above_hull_meV_per_atom": 55, "magnetic_order": "none"}, "notes_on_the_results": {"notes": ["The free electrons' plasma energy is 3.25 eV (2.4 across c and 4.4 along c). The plasmon is given for light polarised along c, where the crystal conducts best. That polarisation's ε₁ first rises through zero at 0.98 eV, but with an ε₂ of 5.2 that is too damped to count as a plasmon. The lowest zero that is sharp, or has little loss, is the plasmon at 19.76 eV.", "Up to 8 eV, the mean ε₂ of the transitions between bands has a local peak of 18 at 3.1 eV. For light polarised along c, the ε₂ of the transitions between bands is already over 1 at 0.3 eV, the lowest energy that is looked at, so no onset is given. A clear window, in which it stays under 1 just above the plasmon, is looked for only where the plasmon lies under 5 eV.", "At 633 nm, by axis, ε is 8.6 + 20i across c and 12 + 8.6i along c. Depending on the polarisation, it reflects 49% across c and 36% along c, a contrast of 13 points.", "Between 0.5 and 5 eV, a small sphere of it in water absorbs with its most prominent peak at 0.93 eV, where its cross-section for each volume is 11 μm² per μm³ and ε is −2.9 + 5.3i for the polarisation that absorbs most. By 5 eV that cross-section has risen further, to 38. The sphere's plasmon needs ε₁ near −3.5 and a small ε₂.", "From 4.23 eV to 4.74 eV, ε₁ is negative for one polarisation and positive for another, and that is the widest of several such stretches. But to count as hyperbolic it has to be larger in size than ε₂ in both, and no such range is 0.05 eV wide. Within that stretch it comes nearest at 4.36 eV, where ε is 3.1 + 12i across c and −1.1 + 15i along c."]}, "run_times": {"this_property": ["r²SCAN single point with independent-particle optics (20 atoms, 180 k-points, 90-point k-mesh for the optics, 291 bands, k·p interpolation between the k-points): 5.0 min on 4 vCPUs (Intel Xeon)."]}}